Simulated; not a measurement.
{"formula": "SrRuVO6", "space_group": "P3", "property": "lattice thermal conductivity", "of": {"temperature_K": 300}, "method": {"name": "the phonons' Boltzmann equation with three-phonon, four-phonon and isotope scattering but none by spins, and wave-like tunnelling between branches, on forces from r²SCAN", "program": "The DFT code, phono3py 4.13 and FourPhonon 1.3, with our own scripts for the force constants", "known_error": "In our test of r²SCAN near 300 K on 44 crystals that are bonded in three dimensions, it lay typically 13% above single crystals' measured values and 50% above polycrystals', and one in ten was off by a factor of 2. None of those was a metal or a magnet, or held hydrogen."}, "notes": ["The crystal is taken as perfectly ordered, and any mixing of its elements on one kind of site, as in a solid solution, would usually lower the conductivity, and greatly if their masses differ widely.", "The conductivity is a mean over directions, for the perfect lattice as it is at 0 K, whether or not that survives to this temperature.", "The force constants were fitted to the forces in 40 randomly displaced supercells, with Born charges found by perturbation theory with PBEsol+U, on the crystal as relaxed in that, with a U of 3.5 eV on Ru and 2.4 eV on V.", "The strongest bonds set the cubic forces' share, which says little of a loosely held atom.", "The carriers' medians are weighted by the heat that each mode carries, and that of the free path needn't be the product of the other two. These medians follow whichever modes still carry the heat, so more scattering can raise them.", "Branches are counted from the lowest at each wavevector.", "The phonons' mesh has 1,089 wavevectors, and a listed mode's share of the heat is that of all its equivalent wavevectors together. The modes nearest Γ also stand for the longer waves that the mesh misses, so their shares, and those of the lowest frequencies, depend on the mesh.", "Tunnelling between branches is in the conductivity, and is left out of the shares of the heat and of the medians.", "An element's sites are numbered in the order in which the structure lists them.", "The heat capacity and the diffusivity too are the vibrations' alone.", "Wavevectors q are in the reciprocal axes of the conventional cell.", "The remaining notes are on the crystal's structure and ground state.", "A non-collinear magnetic order, of which none was calculated, may be lower.", "r²SCAN can choose the wrong magnetic order, or give one to a crystal that really has none."], "caution": "The crystal's structure or ground state is in some doubt; see the notes after the results.", "values": {"conductivity_W_per_m_K": 4.5, "conductivity_by_axis_W_per_m_K": {"a": 5.1, "b": 5.1, "c": 3.2}, "isotopically_pure_conductivity_W_per_m_K": 4.5, "conductivity_in_100_nm_grains_W_per_m_K": 3.4, "conductivity_by_axis_within_one_100_nm_grain_W_per_m_K": {"a": 3.9, "b": 3.9, "c": 2.2}, "frequency_below_which_heat_is_carried_in_100_nm_grains_cm-1": {"50%": 70, "90%": 182}, "percent_of_heat_by_the_lowest_three_branches_in_100_nm_grains": 75, "lattice_thermal_diffusivity_mm2_per_s": 1.9, "isochoric_heat_capacity_MJ_per_m3_K": 2.35, "heat_carriers": {"median_free_path_nm": 21, "median_speed_km_per_s": 2.9, "median_lifetime_ps": 7.5, "percent_of_heat_capacity_that_carries_half_the_heat": 1.2}, "frequency_below_which_heat_is_carried_cm-1": {"50%": 61, "90%": 158}, "percent_of_heat_by_frequency_cm-1": {"0 to 50": 34, "50 to 75": 30, "75 to 100": 15, "100 to 125": 5, "125 to 150": 3, "150 to 175": 4, "175 to 200": 2, "200 to 225": 1, "225 to 250": 1, "over 250": 5}, "percent_of_heat_by_branch": {"1": 26, "2": 28, "3": 26, "4": 3, "5": 2, "6": 5, "7 to 27": 9}, "modes_that_carry_the_most_heat": [{"branch": 3, "at": "q = (1/11, 0, 0)", "equivalent_wavevectors": 6, "frequency_cm-1": 46, "speed_km_per_s": 6.5, "lifetime_ps": 23, "percent_of_heat": 7.6}, {"branch": 1, "at": "q = (1/11, 0, 1/9)", "equivalent_wavevectors": 6, "frequency_cm-1": 29, "speed_km_per_s": 2.9, "lifetime_ps": 52, "percent_of_heat": 3.1}, {"branch": 3, "at": "q = (0, 0, 1/9)", "equivalent_wavevectors": 2, "frequency_cm-1": 33, "speed_km_per_s": 4.7, "lifetime_ps": 41, "percent_of_heat": 2.7}, {"branch": 2, "at": "q = (1/11, 0, 0)", "equivalent_wavevectors": 6, "frequency_cm-1": 26, "speed_km_per_s": 3.8, "lifetime_ps": 22, "percent_of_heat": 2.4}, {"branch": 3, "at": "q = (0, 1/11, 1/9)", "equivalent_wavevectors": 6, "frequency_cm-1": 57, "speed_km_per_s": 6.0, "lifetime_ps": 9.3, "percent_of_heat": 2.4}, {"branch": 3, "at": "q = (1/11, 0, 1/9)", "equivalent_wavevectors": 6, "frequency_cm-1": 55, "speed_km_per_s": 5.9, "lifetime_ps": 9.1, "percent_of_heat": 2.3}, {"branch": 2, "at": "q = (0, 1/11, 1/9)", "equivalent_wavevectors": 6, "frequency_cm-1": 29, "speed_km_per_s": 3.3, "lifetime_ps": 27, "percent_of_heat": 2.1}, {"branch": 1, "at": "q = (0, 1/11, 1/9)", "equivalent_wavevectors": 6, "frequency_cm-1": 27, "speed_km_per_s": 3.5, "lifetime_ps": 24, "percent_of_heat": 2.0}], "heat_capacity_weighted_anharmonic_linewidth_percent_of_frequency": 2.8, "cubic_forces_at_classical_thermal_displacements_percent_of_harmonic": 15, "four_phonon_percent_of_heat_carrying_phonons_scattering": 7, "tunnelling_percent_of_conductivity": 7}, "structure": {"cell": {"a": 5.094, "c": 5.345}, "sites": [["Sr", "1a", 0, 0, 0], ["Ru", "1b", "1/3", "2/3", 0.4649], ["V", "1c", "2/3", "1/3", 0.528], ["O", "3d", 0.3787, 0.3682, 0.6847], ["O", "3d", 0.3909, 0.0095, 0.2877]], "relaxed_in": "r²SCAN", "starting_structure": "a calculated one from the Alexandria database"}, "ground_state": {"method": "r²SCAN", "program": "dft", "energy_above_hull_meV_per_atom": 63, "magnetic_order": "antiferromagnetic"}, "notes_on_the_results": {"notes": ["The forces are those of the antiferromagnetic state that was calculated, at 0 K. Its spins then have less symmetry than the crystal, so the fit averages the force constants over their domains, and misses the harmonic forces by 1.3%. Heat that the spins carry is left out, and so is their scattering of phonons. That scattering would lower the lattice's part, above all where the spins are disordered. In our test at 300 K, MnF₂, MnO and MnTe, and NiO and Fe₂O₃ with a U, came out at 0.7 to 1.4 times their measured conductivities, but Cr₂O₃ at 3.4 times.", "The conductivity would be 7% higher without four-phonon scattering, and 1% higher in the relaxation-time approximation.", "Our own correction for the longest sound waves, which phono3py's mesh samples poorly, gives 11% of the conductivity.", "The grains' walls are taken to scatter every phonon. The conductivity in grains includes 0.34 W/(m K) of tunnelling, which was calculated again with the walls' scattering added to the modes' widths. The values by axis within one grain include tunnelling.", "Tunnelling isn't calculated again for the mean values without four-phonon scattering and with one isotope of each element, but is held at 0.33 W/(m K).", "By the fitted force constants, the lowest optical mode at Γ is 121 cm⁻¹, moving the atoms mostly perpendicular to c, with 70% of its kinetic energy on Sr, 15% on O and 10% on Ru; and the lowest mode of the waves that double the cell, at L, is 49 cm⁻¹, moving the atoms mostly perpendicular to c, with 39% of its kinetic energy on Sr, 28% on O (15% on O2 and 13% on O1), 22% on Ru and 12% on V. A mode can be low because its atoms are heavy, so these shares needn't show which atom is held most loosely.", "A separate calculation of its harmonic spectrum, by frozen waves, found no imaginary mode at its own wavevectors.", "The remaining notes are on the crystal's structure and ground state.", "Without a U, the gap in r²SCAN of a compound with moments on an open d shell can be several times too narrow.", "The ground state leaves out spin–orbit coupling, which is strong on Ru, and can change or remove the moments, and with them the order and any gap."]}, "run_times": {"this_property": ["Drawing of randomly displaced supercells: 3 s on 4 vCPUs (Intel Xeon).", "r²SCAN single point, 44 runs (spin-polarised): from 20 s (108 atoms, 4 k-points) to 5.7 min (180 atoms, 6 k-points) on 16 vCPUs, summing to 82 min.", "PBEsol+U single point, 2 runs (36 atoms, spin-polarised): 30 s (18 k-points) and 50 s (100 k-points) on 16 vCPUs.", "PBEsol+U relaxation (36 atoms, 18 k-points, spin-polarised, 7 steps): 32 s on 16 vCPUs (Intel Xeon).", "PBEsol+U single point with band energies, 3 runs (36 atoms, 100 k-points, spin-polarised): from 43 s (bands at 21 k-points) to 2.1 min (bands at 42 k-points) on 16 vCPUs, summing to 5.0 min.", "PBEsol+U DFPT permittivity and Born charges with their ground state (36 atoms, 60 k-points, further k-points of its own for the field's response, spin-polarised): 5.2 min on 16 vCPUs (Intel Xeon).", "phono3py and FourPhonon, phonon Boltzmann transport with three-phonon scattering and randomly sampled four-phonon processes, after a fit of force constants to given forces (9 atoms, 1,089 three-phonon q-points): 4.6 min on 16 vCPUs (AMD EPYC).", "Together these used 26 vCPU-hours."]}}